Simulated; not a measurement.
{"formula": "YV2Fe5Co5", "space_group": "Imm2", "property": "plasma frequency and Fermi velocity", "method": {"name": "r²SCAN", "program": "The DFT code and BoltzTraP2 26.3.1", "known_error": "In our tests on 28 metals, its plasma frequencies missed the measured ones by 13% in the median and were mostly too high, most of all in the magnets Fe and FeSn, at 1.7 and 2.6 times the measured."}, "notes": ["BoltzTraP2 interpolated the bands from 1408 irreducible k-points. The sums over the Fermi surface are at 300 K, without spin–orbit coupling. The plasma frequency is Drude's, unscreened. All electrons are taken to have one mean free path λ, which isn't calculated. Correlations that make electrons heavier are left out.", "These are the figures of the magnetic order that is given, and can change much with that order.", "The remaining notes are on the crystal's structure and ground state.", "r²SCAN puts the magnetic metals Cr, Fe and Co too low in energy beside many of their compounds, so one that has been made can seem unstable, most of all where that element is among its competing phases.", "r²SCAN can give a metal moments that are too large, or that the real one lacks, and can choose the wrong order."], "structure": {"cell": {"a": 4.695, "b": 8.495, "c": 8.431}, "sites": [["Y", "2a", 0, 0, 0], ["V", "2a", 0, 0, 0.3594], ["V", "2a", 0, 0, 0.6405], ["Fe", "2b", 0, 0.5, 0.2765], ["Fe", "8e", 0.2487, 0.2537, 0.746], ["Co", "2b", 0, 0.5, 0.7203], ["Co", "4d", 0, 0.2714, 0.4932], ["Co", "4d", 0, 0.363, 1.0003]], "relaxed_in": "r²SCAN", "starting_structure": "a calculated one from the Materials Project"}, "values": {"plasma_frequency_eV": 2.41, "rms_fermi_velocity_1e5_m_per_s": 1.93, "resistivity_times_mean_free_path_1e-16_ohm_m2": 20.8, "lowest_plasma_frequency_eV": 2.29, "highest_plasma_frequency_eV": 2.55, "resistivity_times_mean_free_path_along_best_axis_1e-16_ohm_m2": 20.3, "resistivity_times_mean_free_path_along_worst_axis_1e-16_ohm_m2": 21.6, "spin_polarisation_of_current_percent": 60}, "ground_state": {"method": "r²SCAN", "program": "dft", "energy_above_hull_meV_per_atom": 150, "magnetic_order": "ferrimagnetic"}, "notes_on_the_results": {"notes": ["The plasma frequency is 2.55 eV along c, 2.40 along b and 2.29 along a, with a root mean square of 2.41.", "The resistivity times λ is 20.3 × 10⁻¹⁶ Ω m² along a, 20.4 along b and 21.6 along c, with a harmonic mean of 20.8.", "The mean plasma frequency is 2.16 eV for the majority spin and 1.07 eV for the minority spin, which add in squares. In these sums the two spins have 0.26 and 0.51 states per eV and atom, with root-mean-square velocities of 2.97 and 1.05 × 10⁵ m/s. With one relaxation time, the current's spin polarisation is 60%, in favour of the majority spin."]}, "run_times": {"this_property": ["r²SCAN single point with band energies, 12 runs (13 atoms, 540 k-points, spin-polarised): from 44 s (bands at 89 k-points) to 3.2 min (bands at 282 k-points) on 16 vCPUs, summing to 24 min.", "BoltzTraP2, band interpolation and Boltzmann transport, 4 runs (13 atoms): from 7 s (15 bands, 89 irreducible k-points) to 19 s (16 bands, 1,408 irreducible k-points) on 4 vCPUs (AMD EPYC), summing to 42 s.", "Together these used 6.5 vCPU-hours."]}}